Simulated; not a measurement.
{"formula": "Mg2InNbO6", "space_group": "R3", "property": "spontaneous polarisation and its reversal", "method": {"name": "r²SCAN, by the Berry phase along a path from a relaxed non-polar structure, at 0 K", "program": "The DFT code, with our own scripts for that structure, the path, the branch and the barrier", "known_error": "In our tests on 22 ferroelectric phases, the polarisation at 0 K was typically 28% from the one measured at finite temperature and usually too high, by half or more in all five with barriers under 5 meV per atom. At worst it was 6.6 times the measured one in SrBi₂Ta₂O₉ and 3.5 times in Sn₂P₂S₆, or 1.9 and 2.3 times other published values, which we took up only after seeing those misses. No measurement tests the barrier or the field."}, "notes": ["The polarisation is the change from the reference, a non-polar structure halfway to the reversed crystal, on the one branch that the Berry phase follows over 7 points of a path from there to the crystal, which are interpolated and not relaxed. It is the charge that this route carries, and one that moves other atoms, or turns whole molecules, can give another size or the opposite sign.", "The reference was relaxed with its symmetry held, and is given with its own axes, origin and order of sites.", "The shifts of the crystal's sites run from the reference to the crystal, and are measured from the mean of the O atoms.", "The ideal field comes from the path's steepest slope of the energy against the polarisation, with the whole crystal turning over at once. Real crystals switch at far lower fields, by moving the walls between domains, if they don't break down first.", "Of four far references that were found, DFT was given only the two that a learned potential, PET-OMat, chose after relaxing each itself. No value here is the potential's.", "References were sought only in the crystal's primitive cell. An antipolar order that needs a larger cell wasn't tried, and could lie far lower, even below the crystal.", "The remaining notes are on the crystal's structure and ground state.", "In a wide-gap oxide of Ti, V, Nb, Ta, Mo or W, the gap in r²SCAN is typically 0 to 15% below the measured edge of absorption, by our tests."], "caution": "Some of these results are doubtful; see the notes after them.", "values": {"spontaneous_polarisation_μC_per_cm2": 87.3, "switching_barrier_upper_bound_meV_per_atom": 87.2, "polar_well_depth_upper_bound_meV_per_atom": 53.9, "ideal_switching_field_upper_bound_MV_per_cm": 54.4, "its_components_along_the_axes_μC_per_cm2": {"c": 87.3}, "quanta_between_branches_μC_per_cm2": {"c": 202}, "shifts_along_the_polarisation_Å": {"Mg1": 0.25, "Mg2": 1.49, "In": 0.36, "Nb": 0.28, "O1": 0.09, "O2": -0.09}, "reference_band_gap_eV": 3.83, "reference_energy_above_the_crystal_meV_per_atom": 53.9, "reference_structure": {"space_group": "R-3", "cell": {"a": 5.328, "c": 14.099}, "sites": [["Mg", "6c", 0, 0, 0.2953], ["In", "3a", 0, 0, 0], ["Nb", "3b", 0, 0, 0.5], ["O", "18f", 0.0078, 0.2983, 0.5873]]}}, "structure": {"cell": {"a": 5.243, "c": 14.12}, "sites": [["Mg", "3a", 0, 0, 0], ["Mg", "3a", 0, 0, 0.4976], ["In", "3a", 0, 0, 0.7128], ["Nb", "3a", 0, 0, 0.207], ["O", "9b", 0.01, 0.7148, 0.1064], ["O", "9b", 0.0275, 0.3426, 0.2678]], "relaxed_in": "r²SCAN", "starting_structure": "a calculated one from the Alexandria database"}, "ground_state": {"method": "r²SCAN", "program": "dft", "energy_above_hull_meV_per_atom": 26, "magnetic_order": "none"}, "notes_on_the_results": {"notes": ["The path has a hump, 50% of the way from the crystal to the reference. It may be far smaller or absent on a better path, and another route could be easier. Without the hump, the barrier would be the reference's own height.", "The path has a gap at every point that was calculated.", "Another reference, in space group R32, lies 243 meV per atom above the crystal. Its unrelaxed path's barrier is 243 meV per atom. By that route the polarisation would be 115 μC/cm² along −c, since other atoms end in other places, and so more or less charge is carried across the crystal.", "The search went on to far references, which take a large shear, or a shift of over 1.2 Å for some atom or 0.56 Å as a root mean square. Their paths' values are printed only for comparison, since a real crystal may well not switch by so long a route.", "A far one, in space group R32, lies 296 meV per atom above the crystal. Its unrelaxed path's barrier is 524 meV per atom, and it carries 87.3 μC/cm².", "A far one, in space group C2/m, lies 350 meV per atom above the crystal. Its unrelaxed path's barrier is 711 meV per atom, and it carries 20.0 μC/cm²."]}, "run_times": {"this_property": ["r²SCAN relaxation, 5 runs (10 atoms): from 11 s (108 k-points, 2 steps) to 30 s (108 k-points, 12 steps) on 4 vCPUs (Intel Xeon), summing to 92 s.", "r²SCAN relaxation, 3 runs (10 atoms): from 13 s (96 k-points, 5 steps) to 15 s (392 k-points, 2 steps) on 16 vCPUs (Intel Xeon), summing to 43 s.", "r²SCAN single point, 3 runs (10 atoms): from 14 s (7×7×7 k-mesh) to 18 s (432 k-points) on 4 vCPUs (Intel Xeon), summing to 46 s.", "r²SCAN single point with band energies, 8 runs (10 atoms): from 6 s (98 k-points, bands at 25 k-points) to 13 s (108 k-points, bands at 67 k-points) on 4 vCPUs (Intel Xeon), summing to 72 s.", "r²SCAN single point with band energies (10 atoms, 96 k-points, bands at 259 k-points): 12 s on 16 vCPUs (Intel Xeon).", "r²SCAN single point with Berry-phase polarisation, 32 runs (10 atoms): from 7 s to 23 s (both of those: 5×5×5 k-mesh) on 4 vCPUs (Intel Xeon), summing to 7.2 min.", "The learned potential PET-OMat, screening of polarisation-switching paths (10 atoms, 4 paths): 26 s on 4 vCPUs (AMD EPYC).", "Together these used 59 vCPU-minutes."]}}